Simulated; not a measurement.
{"material": "PdSn₄ on 4H-SiC(000-1)", "family": "contacts to silicon carbide", "design": {"semiconductor": "4H-SiC", "face": "(000-1)", "contact": "PdSn4"}, "name": "PdSn₄ on 4H-SiC(000-1)", "semiconductor": "4H-SiC", "semiconductor_face": "(000-1)", "contact": "PdSn4", "contact_structure": "relaxed from COD 1536196", "contact_space_group": "Ccce", "spin": "none, so any magnetic order is left out", "terminating_element": null, "segregated_element": null, "method": "Periodic cells of alternating semiconductor and contact, each with two interfaces and its own orientation of the contact, which takes the strain. The learned potential PET-MAD chose each cell's endings and arrangement. Our DFT code then relaxed all but the semiconductor's middle in r²SCAN (PAW, 480 eV). A barrier joins r²SCAN's Fermi level to the bulk's HSE06 band edges through the electrostatic potential in that middle, with spin–orbit coupling in the valence edge. It is the named face's, and the interface energy is the mean of that face's and the opposite one's. The interface energy is against the bulk semiconductor and the strained contact, whose strain energy is the learned potential's, at the chemical potentials given, which are in the middle of any range that is left free, and against the pure element for any added atoms. That with no reservoir has each cell at the potentials that favour it least, of those that the two crystals allow. A relaxation has settled once its forces are under 0.12 eV/Å and the next step promises under 0.03 eV, or once they are under 0.35 eV/Å and two steps have gained under 0.03 eV.", "check_against_measurements": {"summary": "This method failed its comparison with measurements on such contacts. Against 8 published barriers of cleanly laid or reacted contacts on bare 6H-SiC, it was 0.39 eV off (root mean square), and 0.18 eV too high on average. Seven more, on oxygen-covered 3C-SiC, were 0.71 eV too low. Over all 15, the difference between two contacts was 0.51 eV off, which is worse than the 0.41 eV of predicting none, and had the right sign in only 12 of 23 pairs that differ by 0.2 eV or more. Most compounds, and interface energies, are unchecked. The calculated gaps are 0.11 to 0.14 eV under the measured ones in Hara's thesis (Kyoto University). So these values are this method's, and aren't known to be a real contact's.", "properties": {}}, "notes": ["with one cell, the barrier is that of the arrangement found, and another search could give a different one", "on this polar face the barrier is rough, as the potential's slope in the semiconductor's middle is followed in a straight line to the face", "every interface is clean and at 0 K; the search lets the outer 3 to 4 Å of each crystal mix, which for a reactive metal can take up most or all of the contact, as that may be only 11 Å thick", "the search is short and can miss the lowest arrangement, and the barriers have no image lowering or band bending", "the k-mesh is shifted to leave out the zone's centre, so states at a band's very edge aren't sampled; a negative barrier means that the Fermi level lies in the band, and its size is rough", "VASP supplied the band edges' small steps from the k-mesh to the true extrema, and the spin–orbit shift", "the search could add or remove outer atoms, so the element that meets the contact needn't be the one that usually ends this face"], "electron_barrier_eV": 2.42, "hole_barrier_eV": 0.72, "hse06_band_gap_eV": 3.14, "interface_energy_J_per_m2": 1.43, "interface_energy_with_no_reservoir_J_per_m2": 1.58, "values_are": "means over the cells", "cells_without_a_result": 0, "barrier_standard_error_eV": 0.27, "barrier_standard_error_is": "from the 0.27 eV by which such a contact's cells usually scatter", "chemical_potentials_against_the_elements_eV": {"Si": -0.36, "C": -0.36, "Pd": -0.63, "Sn": -0.16}, "cells": [{"contact_face": "(130)", "contact_strains_percent": [-4.4, -5.9], "area_angstrom2": 65.5, "formula": "C72Pd9Si72Sn28", "electron_barrier_eV": 2.42, "hole_barrier_eV": 0.72, "interface_energy_J_per_m2": 1.43, "rough_electron_barrier_at_the_opposite_face_eV": 1.32, "k_mesh": [4, 4, 1], "largest_force_eV_per_angstrom": 0.108, "relaxation_settled": true, "thickest_mixed_layer_angstrom": 0.0, "contact_atoms": 37, "contact_atoms_over_3.6_angstrom_from_the_semiconductors": 21, "structure_from_the_learned_potential": {"lattice_angstrom": [[6.152, 0.0, 0.0], [0.0, 10.655, 0.0], [0.033, -2.181, 36.033]], "species": ["Sn", "Sn", "Pd", "Sn", "Sn", "Sn", "Sn", "Pd", "Pd", "Sn", "Sn", "Si", "Si", "Si", "Si", "Si", "Si", "Si", "Si", "C", "C", "C", "C", "C", "C", "C", "C", "Si", "Si", "Si", "Si", "Si", "Si", "Si", "Si", "C", "C", "C", "C", "C", "C", "C", "C", "Si", "Si", "Si", "Si", "Si", "Si", "Si", "Si", "C", "C", "C", "C", "C", "C", "C", "C", "Si", "Si", "Si", "Si", "Si", "Si", "Si", "Si", "C", "C", "C", "C", "C", "C", "C", "C", "Si", "Si", "Si", "Si", "Si", "Si", "Si", "Si", "C", "C", "C", "C", "C", "C", "C", "C", "Si", "Si", "Si", "Si", "Si", "Si", "Si", "Si", "C", "C", "C", "C", "C", "C", "C", "C", "Si", "Si", "Si", "Si", "Si", "Si", "Si", "Si", "C", "C", "C", "C", "C", "C", "C", "C", "Si", "Si", "Si", "Si", "Si", "Si", "Si", "Si", "C", "C", "C", "C", "C", "C", "C", "C", "Si", "Si", "Si", "Si", "Si", "Si", "Si", "Si", "C", "C", "C", "C", "C", "C", "C", "C", "Sn", "Sn", "Sn", "Pd", "Pd", "Sn", "Sn", "Sn", "Pd", "Sn", "Sn", "Sn", "Sn", "Pd", "Sn", "Sn", "Sn", "Sn", "Pd", "Sn", "Sn", "Sn", "Sn", "Pd", "Sn", "Sn"], "cartesian_positions_angstrom": [[2.944, 7.426, -15.359], [6.106, 7.801, -15.281], [4.655, 5.394, -14.855], [4.691, 2.889, -13.214], [1.504, 2.836, -13.253], [3.089, 10.151, -12.965], [0.01, 10.212, -12.981], [1.554, 7.932, -12.947], [4.603, 7.883, -12.969], [2.973, 5.539, -12.826], [0.105, 5.625, -12.794], [1.538, 7.993, -10.475], [4.613, 7.984, -10.483], [1.541, 2.671, -10.446], [4.613, 2.689, -10.43], [3.083, 10.65, -10.381], [0.004, 10.651, -10.372], [3.082, 5.338, -10.278], [6.148, 5.336, -10.271], [4.618, 0.906, -9.8], [1.543, 0.897, -9.796], [3.079, 8.868, -9.786], [6.149, 8.868, -9.789], [3.074, 3.545, -9.77], [0.004, 3.543, -9.77], [1.54, 6.238, -9.723], [4.614, 6.235, -9.716], [3.076, 8.877, -7.892], [4.615, 0.892, -7.884], [1.54, 0.89, -7.884], [-0.0, 8.877, -7.892], [3.075, 3.547, -7.868], [0.002, 3.546, -7.866], [1.539, 6.232, -7.839], [4.613, 6.23, -7.837], [4.614, 9.77, -7.272], [1.538, 9.769, -7.272], [0.001, 1.772, -7.262], [3.077, 1.774, -7.262], [1.538, 4.44, -7.254], [4.614, 4.438, -7.254], [3.076, 7.115, -7.235], [-0.0, 7.114, -7.236], [3.075, 7.11, -5.343], [4.614, 9.771, -5.363], [3.076, 1.775, -5.354], [4.614, 4.441, -5.35], [0.001, 7.11, -5.343], [1.538, 9.769, -5.363], [0.001, 1.775, -5.355], [1.538, 4.44, -5.35], [4.614, 6.217, -4.721], [-0.0, 8.886, -4.725], [4.614, 0.89, -4.728], [-0.0, 3.551, -4.725], [1.538, 6.216, -4.721], [3.076, 8.885, -4.725], [1.538, 0.888, -4.728], [3.076, 3.551, -4.726], [4.614, 6.215, -2.832], [0.0, 8.879, -2.832], [4.614, 0.888, -2.832], [0.0, 3.552, -2.832], [1.538, 6.215, -2.832], [3.076, 8.879, -2.832], [1.538, 0.888, -2.832], [3.076, 3.552, -2.832], [6.152, 5.327, -2.209], [1.538, 7.991, -2.209], [0.0, 0.0, -2.209], [1.538, 2.664, -2.209], [3.076, 5.327, -2.209], [4.614, 7.991, -2.209], [3.076, 10.655, -2.209], [4.614, 2.664, -2.209], [6.152, 5.327, -0.315], [1.538, 7.991, -0.315], [0.0, 0.0, -0.315], [1.538, 2.664, -0.315], [3.076, 5.327, -0.315], [4.614, 7.991, -0.315], [3.076, 10.655, -0.315], [4.614, 2.664, -0.315], [4.614, 6.215, 0.315], [0.0, 8.879, 0.315], [4.614, 0.888, 0.315], [0.0, 3.552, 0.315], [1.538, 6.215, 0.315], [3.076, 8.879, 0.315], [1.538, 0.888, 0.315], [3.076, 3.552, 0.315], [4.614, 6.215, 2.203], [0.0, 8.879, 2.203], [4.614, 0.888, 2.203], [0.0, 3.552, 2.203], [1.538, 6.215, 2.203], [3.076, 8.879, 2.203], [1.538, 0.888, 2.203], [3.076, 3.552, 2.203], [3.076, 7.103, 2.826], [4.614, 9.767, 2.826], [3.076, 1.776, 2.826], [4.614, 4.44, 2.826], [0.0, 7.103, 2.826], [1.538, 9.767, 2.826], [0.0, 1.776, 2.826], [1.538, 4.44, 2.826], [3.076, 7.103, 4.73], [4.614, 9.763, 4.73], [3.075, 1.775, 4.725], [4.614, 4.441, 4.725], [0.0, 7.103, 4.731], [1.537, 9.763, 4.73], [-0.0, 1.775, 4.725], [1.538, 4.441, 4.725], [4.614, 6.215, 5.358], [-0.001, 8.875, 5.363], [4.613, 0.885, 5.346], [-0.0, 3.554, 5.347], [1.538, 6.215, 5.359], [3.076, 8.876, 5.361], [1.537, 0.884, 5.346], [3.075, 3.554, 5.347], [3.077, 3.552, 7.242], [-0.002, 3.552, 7.242], [1.536, 0.877, 7.242], [4.613, 0.88, 7.244], [4.613, 6.216, 7.26], [1.539, 6.218, 7.26], [3.076, 8.875, 7.267], [6.149, 8.878, 7.272], [1.538, 2.658, 7.831], [4.613, 2.658, 7.84], [6.149, 0.002, 7.863], [3.075, -0.001, 7.862], [3.077, 5.327, 7.876], [-0.0, 5.329, 7.873], [1.539, 7.988, 7.884], [4.611, 7.983, 7.892], [1.54, 2.632, 9.723], [4.611, 2.631, 9.743], [3.076, 5.33, 9.794], [0.004, 5.329, 9.788], [6.144, 0.021, 9.797], [3.076, 0.024, 9.788], [1.537, 7.991, 9.806], [4.613, 7.987, 9.819], [-0.001, 3.538, 10.29], [3.076, 3.54, 10.299], [-0.002, 8.884, 10.345], [1.534, 0.889, 10.374], [3.075, 8.885, 10.374], [4.609, 0.892, 10.388], [1.541, 6.211, 10.396], [4.615, 6.199, 10.422], [0.102, 3.21, 12.434], [2.969, 3.315, 12.468], [6.159, 9.158, 12.552], [1.532, 0.885, 12.612], [4.587, 0.94, 12.647], [3.075, 9.333, 12.551], [1.524, 6.138, 12.68], [4.72, 6.048, 12.718], [4.66, 3.315, 14.501], [6.095, 0.828, 14.888], [2.939, 1.298, 14.99], [3.39, 7.616, 14.918], [0.03, 8.455, 15.856], [1.528, 6.196, 16.201], [0.425, 3.695, 16.358], [3.402, 4.286, 16.64], [2.657, 10.276, 17.39], [5.838, 0.405, 17.845], [4.664, 8.726, 18.284], [5.537, 6.196, 17.916], [2.509, 7.139, 18.504], [3.419, 2.454, 18.949], [0.44, 2.95, 19.28], [1.671, 0.566, 19.853], [0.489, 8.802, 20.169], [3.615, 9.588, 20.713]]}, "structure_relaxed_in_r2scan": {"lattice_angstrom": [[6.152, 0.0, 0.0], [0.0, 10.655, 0.0], [-0.003, -2.265, 35.995]], "species": ["Sn", "Sn", "Pd", "Sn", "Sn", "Sn", "Sn", "Pd", "Pd", "Sn", "Sn", "Si", "Si", "Si", "Si", "Si", "Si", "Si", "Si", "C", "C", "C", "C", "C", "C", "C", "C", "Si", "Si", "Si", "Si", "Si", "Si", "Si", "Si", "C", "C", "C", "C", "C", "C", "C", "C", "Si", "Si", "Si", "Si", "Si", "Si", "Si", "Si", "C", "C", "C", "C", "C", "C", "C", "C", "Si", "Si", "Si", "Si", "Si", "Si", "Si", "Si", "C", "C", "C", "C", "C", "C", "C", "C", "Si", "Si", "Si", "Si", "Si", "Si", "Si", "Si", "C", "C", "C", "C", "C", "C", "C", "C", "Si", "Si", "Si", "Si", "Si", "Si", "Si", "Si", "C", "C", "C", "C", "C", "C", "C", "C", "Si", "Si", "Si", "Si", "Si", "Si", "Si", "Si", "C", "C", "C", "C", "C", "C", "C", "C", "Si", "Si", "Si", "Si", "Si", "Si", "Si", "Si", "C", "C", "C", "C", "C", "C", "C", "C", "Si", "Si", "Si", "Si", "Si", "Si", "Si", "Si", "C", "C", "C", "C", "C", "C", "C", "C", "Sn", "Sn", "Sn", "Pd", "Pd", "Sn", "Sn", "Sn", "Pd", "Sn", "Sn", "Sn", "Sn", "Pd", "Sn", "Sn", "Sn", "Sn", "Pd", "Sn", "Sn", "Sn", "Sn", "Pd", "Sn", "Sn"], "cartesian_positions_angstrom": [[2.942, 7.473, -15.359], [6.097, 7.832, -15.284], [4.666, 5.456, -14.913], [4.733, 2.91, -13.098], [1.504, 2.78, -13.168], [3.07, 10.17, -12.983], [0.024, 10.211, -12.974], [1.569, 7.887, -12.922], [4.59, 7.894, -12.959], [2.968, 5.463, -12.878], [0.069, 5.614, -12.82], [1.542, 7.99, -10.471], [4.608, 7.979, -10.487], [1.544, 2.677, -10.425], [4.61, 2.677, -10.399], [3.083, 10.639, -10.403], [0.004, 10.643, -10.378], [3.081, 5.331, -10.314], [6.135, 5.329, -10.294], [4.617, 0.895, -9.8], [1.544, 0.895, -9.806], [3.078, 8.869, -9.785], [6.148, 8.866, -9.796], [3.078, 3.545, -9.76], [0.001, 3.54, -9.762], [1.535, 6.226, -9.746], [4.605, 6.231, -9.724], [3.077, 8.875, -7.892], [4.616, 0.889, -7.882], [1.54, 0.888, -7.887], [-0.003, 8.874, -7.894], [3.078, 3.55, -7.863], [0.001, 3.547, -7.862], [1.537, 6.23, -7.858], [4.609, 6.231, -7.848], [4.614, 9.77, -7.268], [1.537, 9.769, -7.272], [0.002, 1.773, -7.258], [3.077, 1.774, -7.259], [1.539, 4.444, -7.252], [4.615, 4.444, -7.245], [3.072, 7.113, -7.236], [-0.0, 7.112, -7.24], [3.074, 7.109, -5.346], [4.614, 9.769, -5.361], [3.076, 1.775, -5.355], [4.614, 4.441, -5.348], [-0.0, 7.109, -5.347], [1.538, 9.768, -5.364], [0.001, 1.775, -5.354], [1.538, 4.441, -5.351], [4.613, 6.217, -4.723], [0.0, 8.883, -4.728], [4.614, 0.888, -4.73], [0.001, 3.55, -4.726], [1.537, 6.216, -4.723], [3.076, 8.883, -4.728], [1.539, 0.887, -4.73], [3.076, 3.55, -4.727], [4.614, 6.215, -2.832], [0.0, 8.879, -2.832], [4.614, 0.888, -2.832], [0.0, 3.552, -2.832], [1.538, 6.215, -2.832], [3.076, 8.879, -2.832], [1.538, 0.888, -2.832], [3.076, 3.552, -2.832], [6.152, 5.327, -2.209], [1.538, 7.991, -2.209], [0.0, 0.0, -2.209], [1.538, 2.664, -2.209], [3.076, 5.327, -2.209], [4.614, 7.991, -2.209], [3.076, 10.655, -2.209], [4.614, 2.664, -2.209], [6.152, 5.327, -0.315], [1.538, 7.991, -0.315], [0.0, 0.0, -0.315], [1.538, 2.664, -0.315], [3.076, 5.327, -0.315], [4.614, 7.991, -0.315], [3.076, 10.655, -0.315], [4.614, 2.664, -0.315], [4.614, 6.215, 0.315], [0.0, 8.879, 0.315], [4.614, 0.888, 0.315], [0.0, 3.552, 0.315], [1.538, 6.215, 0.315], [3.076, 8.879, 0.315], [1.538, 0.888, 0.315], [3.076, 3.552, 0.315], [4.614, 6.215, 2.203], [0.0, 8.879, 2.203], [4.614, 0.888, 2.203], [0.0, 3.552, 2.203], [1.538, 6.215, 2.203], [3.076, 8.879, 2.203], [1.538, 0.888, 2.203], [3.076, 3.552, 2.203], [3.076, 7.103, 2.826], [4.614, 9.767, 2.826], [3.076, 1.776, 2.826], [4.614, 4.44, 2.826], [0.0, 7.103, 2.826], [1.538, 9.767, 2.826], [0.0, 1.776, 2.826], [1.538, 4.44, 2.826], [3.076, 7.102, 4.729], [4.613, 9.763, 4.729], [3.075, 1.774, 4.724], [4.613, 4.441, 4.724], [-0.001, 7.103, 4.729], [1.537, 9.763, 4.729], [-0.001, 1.775, 4.725], [1.537, 4.44, 4.725], [4.614, 6.214, 5.358], [-0.001, 8.875, 5.364], [4.613, 0.883, 5.349], [-0.001, 3.553, 5.35], [1.538, 6.214, 5.358], [3.076, 8.874, 5.362], [1.537, 0.883, 5.348], [3.075, 3.553, 5.348], [3.077, 3.548, 7.239], [-0.003, 3.548, 7.242], [1.536, 0.876, 7.24], [4.612, 0.88, 7.242], [4.612, 6.216, 7.254], [1.54, 6.216, 7.254], [3.076, 8.874, 7.263], [6.15, 8.876, 7.266], [1.538, 2.653, 7.84], [4.611, 2.655, 7.848], [6.15, -0.001, 7.865], [3.074, -0.005, 7.865], [3.077, 5.324, 7.875], [0.0, 5.328, 7.872], [1.538, 7.985, 7.888], [4.611, 7.981, 7.893], [1.538, 2.637, 9.731], [4.607, 2.636, 9.749], [3.072, 5.328, 9.783], [0.006, 5.329, 9.776], [6.143, 0.016, 9.783], [3.079, 0.017, 9.778], [1.537, 7.992, 9.805], [4.612, 7.993, 9.81], [-0.003, 3.542, 10.299], [3.073, 3.542, 10.321], [-0.004, 8.889, 10.36], [1.535, 0.886, 10.37], [3.076, 8.89, 10.379], [4.609, 0.891, 10.382], [1.543, 6.212, 10.405], [4.613, 6.201, 10.408], [0.073, 3.243, 12.435], [2.951, 3.421, 12.492], [6.152, 9.173, 12.548], [1.52, 0.93, 12.581], [4.577, 0.94, 12.603], [3.034, 9.322, 12.539], [1.502, 6.149, 12.672], [4.75, 6.037, 12.645], [4.648, 3.289, 14.526], [6.084, 0.855, 14.877], [2.966, 1.224, 14.906], [3.422, 7.497, 14.758], [-0.063, 8.448, 15.881], [1.533, 6.275, 16.192], [0.434, 3.72, 16.335], [3.386, 4.325, 16.618], [2.773, 10.352, 17.41], [5.829, 0.412, 17.788], [4.732, 8.712, 18.346], [5.526, 6.14, 17.878], [2.567, 7.129, 18.485], [3.386, 2.465, 18.864], [0.434, 2.924, 19.212], [1.647, 0.502, 19.749], [0.55, 8.747, 20.188], [3.66, 9.672, 20.756]]}}], "notes_on_the_results": {"notes": ["the search could add or remove atoms at the chemical potentials given, as if from a reservoir, and the interface energy includes what that gained; had the two crystals been their only source, with pure elements left over, the same cells would give 1.58 J/m², or less if those elements reacted in turn"]}, "run_times": ["structure search with the learned potential PET-MAD (181 atoms): 1,230 s on 16 vCPUs (AMD EPYC).", "r²SCAN relaxation in our DFT code (181 atoms): 102 s on 16 vCPUs (AMD EPYC).", "r²SCAN single point in our DFT code (181 atoms): 662 s on 16 vCPUs (AMD EPYC)."]}